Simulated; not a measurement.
{"formula": "Cs2ZnV3F12", "space_group": "R-3m", "property": "relaxed structure and formation energy", "method": {"name": "r²SCAN+U (U = 1 eV on V)", "program": "dft", "known_error": "On oxides and halides with a U in our tests, it missed measured formation enthalpies by 0.03 eV per atom and volumes by 1% on average. Its competing phases and elements may have used any of our builds. Put on one zero, their energies agreed within 0.13 meV per atom in nine of ten, but about one magnetic run in fifty ended in another state."}, "notes": ["A learned potential took the relaxation's first steps, and DFT finished it. No distortion of lower symmetry was looked for, except any that an order of spins or orbitals brings, so the crystal may be unstable against one.", "The hull is built from a list of measured and predicted phases of these elements, in the same method. Most of those were relaxed by a learned potential and then loosely by DFT, which in a few left the potential's cell as it was.", "The energies of the metals with a U, and of O₂, F₂ and Cl₂, each have a shift that is fitted to measured formation enthalpies.", "In our tests on fluorides of Cr and Co, the method favoured the metal's higher valence by about 0.2 eV per metal atom, which bears on the energy above the hull.", "The states at the Fermi level are averaged over about 0.1 eV.", "A label such as F1 counts that element's sites, in the structure's order.", "The formation energy is relative to bcc Cs, hcp Zn, V's fitted energy and F₂'s fitted energy.", "Our list of phases has no other structure of this formula, so none was compared.", "r²SCAN+U can choose the wrong magnetic order, or give one to a crystal that really has none."], "caution": "Some of these results are doubtful; see the notes after them.", "structure": {"cell": {"a": 7.417, "c": 18.008}, "sites": [["Cs", "6c", 0, 0, 0.3744], ["Zn", "3a", 0, 0, 0], ["V", "9d", 0.5, 0, 0.5], ["F", "18h", 0.1305, 0.8695, 0.1863], ["F", "18h", 0.1326, 0.8674, 0.9392]], "relaxed_in": "r²SCAN+U (U = 1 eV on V)", "before_relaxation": {"source": "a calculated one from the Alexandria database", "space_group": "R-3m", "cell": {"a": 7.533, "c": 18.533}, "sites": [["Cs", "6c", 0, 0, 0.3712], ["Zn", "3a", 0, 0, 0], ["V", "9d", 0.5, 0, 0.5], ["F", "18h", 0.1284, 0.8716, 0.1893], ["F", "18h", 0.1319, 0.8681, 0.9388]]}}, "values": {"formation_energy_eV_per_atom": -3.11, "energy_above_hull_meV_per_atom": 4, "band_gap_eV": 0.0, "states_at_fermi_level_per_eV_per_atom": 0.26, "unenhanced_sommerfeld_coefficient_mJ_per_K2_per_mol_of_atoms": 0.62, "density_g_per_cm3": 4.13, "volume_Å3_per_atom": 15.89, "magnetic_order": "ferromagnetic", "kind_of_order_is_decided_in_this_method": false, "net_moment_μB_per_formula_unit": 7.0, "dimensions_of_bonding": 3, "is_polar": false, "nearest_neighbours_Å": {"V–F": 1.96, "Zn–F": 2.02, "Cs–F": 3.17}, "neighbours": {"Cs": "18 F (6 at 3.17 to 3.23 and 12 at 3.69 to 3.78 Å)", "Zn": "6 F at 2.02 Å [ZnF₆ octahedron, angles 86 to 94°]", "V": "6 F (2 at 1.96 and 4 at 1.98 Å) [VF₆ octahedron, angles 86 to 94°]", "F1": "2 V at 1.98 Å (139° apart) and 3 Cs (1 at 3.23, 1 at 3.69 and 1 at 3.78 Å)", "F2": "1 V at 1.96 Å, 1 Zn at 2.02 Å (V–F–Zn 136°) and 1 Cs at 3.17 Å"}, "shortest_distances_of_other_pairs_Å": {"Zn–V": 3.69, "V–V": 3.71}, "lowest_mixture_of_other_formulas": [{"formula": "CsV2F6", "space_group": "Fd-3m", "share_of_atoms": 0.5, "formation_energy_eV_per_atom": -3.189, "structure_is_from": "our own calculations"}, {"formula": "CsZnVF6", "space_group": "Imma", "share_of_atoms": 0.5, "formation_energy_eV_per_atom": -3.039, "structure_is_from": "the Materials Project"}], "energy_above_that_mixture_meV_per_atom": 4}, "notes_on_the_results": {"notes": ["Through its 6 F, Zn shares corners with 6 V. Through its 6 F, V shares corners with 2 Zn and 4 V (V–F–V 139°). That count leaves out Cs.", "The relaxed crystal is itself among the listed phases, one from Alexandria.", "The magnetic order is undecided, since the lowest states are too close to rank with confidence.", "Occupations of the d shells' natural orbitals, out of 1 for each spin, with U = 1 eV on V: V, majority 0.99 × 2, 0.42, 0.18, 0.16 and minority 0.15, 0.14, 0.07, 0.06, 0.05.", "The electrons with a U may settle in several states, and this is the lowest that a search found in this cell.", "Any gap is under 0.05 eV. Its Fermi level lies about 0.2 eV above a gap of about 0.5 eV, with 1 electron between them for every 18 atoms, and about 0.2 eV below a gap of about 2.2 eV, with 2 holes between them for every 18 atoms.", "The crystal comes out as a metal with its U, which suits insulators: a U favours moments, and an order of charges or orbitals that would open a gap can be missed."]}, "run_times": {"relaxation_and_ground_state": ["The learned potential PET-OMat, first guess at the structure, which DFT may not use (18 atoms): 6 s on 4 vCPUs (AMD EPYC).", "r²SCAN+U single point, 6 runs (18 atoms): from 8 s (16 k-points, spin-polarised, light settings) to 21 s (4×4×4 k-mesh, spin-polarised, light settings) on 4 vCPUs (Intel Xeon), summing to 83 s.", "r²SCAN+U single point, 10 runs (spin-polarised): from 9 s (18 atoms, 4×4×4 k-mesh, light settings) to 75 s (36 atoms, 200 k-points) on 16 vCPUs (Intel Xeon), summing to 4.7 min.", "r²SCAN+U search for the lowest filling of the orbitals, 2 runs (18 atoms, 2×2×2 k-mesh, spin-polarised, light settings): 12 to 59 s each on 4 vCPUs (Intel Xeon).", "r²SCAN+U relaxation, 3 runs (spin-polarised): from 21 s (18 atoms, 5×5×5 k-mesh, 6 steps) to 2.8 min (36 atoms, 64 k-points, 10 steps) on 16 vCPUs, summing to 3.8 min.", "r²SCAN+U single point with band energies, 2 runs (18 atoms, 400 k-points, spin-polarised): 19 s (bands at 25 k-points) and 31 s (bands at 102 k-points) on 16 vCPUs (Intel Xeon).", "Together these used 2.7 vCPU-hours."]}}